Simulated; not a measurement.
{"material": "I4/mmm HfH₂(101) on I4/mcm Mo₂B(211)", "family": "joints between two conductors", "design": {"substrate": "Mo2B", "film": "HfH2", "fit": 1}, "method": "One abrupt interface between two stoichiometric slabs in vacuum, at 0 K, with the film strained to the substrate. Indices are on the axes of each space group's standard setting. Each crystal was relaxed beforehand in r²SCAN+rVV10 in VASP. The learned potential PET-MAD ranked its faces and endings, and with D3 chose the arrangement, and but for magnetic metals and some other magnets set the film's thinning and inner displacements and each slab's far face, which DFT holds as they are. r²SCAN+rVV10 in our DFT code (PAW, 480 eV, dipole correction) relaxed up to 6 Å on each side of the interface, and the same atoms of each slab alone, for up to three pairs of endings. The values are those of the pair with the highest work of separation less the cost of its two cuts, which is the potential's less what the bare slabs gain in DFT.", "check_against_measurements": {"summary": "The works were compared with published values for 30 pairs. The 6 pairs of solid elements, whose values rest on estimated surface energies, were 0.27 J/m² off (root mean square), but the 24 of a metal on a carbide, nitride or boride, mostly measured as liquid drops and then raised by 28% (the median by which the solid metals' calculated surface energies exceed their liquids' measured surface tensions), were 1.3 J/m² too high on average, and their differences hardly beat predicting none (1.15 against 1.26 J/m²). The work functions of 41 faces, nearly all of elements, were 0.31 eV off, and 0.11 eV too low on average. Works between other compounds, and the distance, are unchecked. About a fifth of the library was added after this comparison: most of its magnets, ordered alloys and semimetals, every crystal of over 24 atoms, and those with Pr, Nd or a noble gas.", "properties": {"work of separation": {"bar": "missed, with an error in a change of 1.18 J/m², against a bar of 0.45 and 1.44 for predicting no change", "least_change_taken_as_resolved": "1.45 J/m²"}, "contact potential": {"bar": "missed, with an error in a change of 0.41 eV, against a bar of 0.30 and 0.82 for predicting no change", "least_change_taken_as_resolved": "0.45 eV"}}}, "warnings": ["Nothing tests how far the two crystals would react in time, or whether this interface could be grown. Other faces, endings or oxygen contents can give very different values."], "substrate": {"formula": "Mo2B", "space_group": "I4/mcm", "lattice_lengths_A": [5.533, 5.533, 4.753], "face": "(211)", "cells_in_the_ending": 1, "outer_planes_before_relaxing": "MoB, Mo₂ at 0.5 Å, MoB at 1.0 Å, MoB at 2.3 Å", "on_the_relaxed_bare_face": "each element's outermost atom lies at a depth of 0.0 Å for B and 0.2 Å for Mo", "bare_work_function_eV": 4.78}, "film": {"formula": "HfH2", "space_group": "I4/mmm", "lattice_lengths_A": [3.45, 3.45, 4.309], "face": "(101)", "cells_in_the_ending": 1, "outer_planes_before_relaxing": "H, Hf at 0.7 Å, H at 1.3 Å, H at 2.7 Å", "on_the_relaxed_bare_face": "each element's outermost atom lies at a depth of 0.0 Å for H and 0.9 Å for Hf", "note": "The lattice lengths are the unstrained crystal's, and the bare levels the strained film's.", "bare_work_function_eV": 3.77}, "fit": "7 cells of HfH₂(101) on 2 of Mo₂B(211), with [31-3] along [11-3], in 66.3 Å² and 156 atoms; the film is strained by +3.5% and −3.9% in the plane and +0.7% along its normal", "values": {"work_of_separation_J_per_m2": 3.83, "shortest_distance_across_A": 1.86, "contact_potential_eV": -1.02}, "standard_errors": {}, "definitions": {"work_of_separation_J_per_m2": "The energy to part the interface into two relaxed slabs, with the film still strained.", "shortest_distance_across_A": "The shortest distance between an atom of the substrate and one of the film.", "contact_potential_eV": "The film's work function less the substrate's, on the bare faces that join."}, "search": ["the learned potential PET-MAD, with D3's dispersion, relaxed 32 placings, and has a work of separation of 3.81 J/m² for this one", "Mo₂B ends, before relaxing and in one cell of its face, in MoB, Mo₂ at 0.5 Å, MoB at 1.0 Å, MoB at 2.3 Å", "HfH₂ ends, before relaxing and in one cell of its face, in H, Hf at 0.7 Å, H at 1.3 Å, H at 2.7 Å"], "other_endings": [], "bonding": "shortest distance across 1.86 Å (H–Mo, the film's atom first); contacts within 1.17 times their covalent radii and 0.7 Å of both atoms' shortest: H–Mo 9.0 per nm² at 1.86–1.97 Å, Hf–B 6.0 per nm² at 2.31–2.70 Å, Hf–Mo 7.5 per nm² at 2.97–3.48 Å", "structure": {"cell_A": [[3.702, 7.242, 0.0], [-5.454, 7.242, 0.0], [0.0, 0.0, 35.84]], "symbols": "B Mo Mo Mo Mo B B Mo Mo Mo Mo B B Mo Mo Mo Mo B B Mo Mo Mo Mo B B Mo Mo Mo Mo B B Mo Mo Mo Mo B B Mo Mo Mo Mo B B Mo Mo Mo Mo B B Mo Mo Mo Mo B B Mo Mo Mo Mo B B Mo Mo Mo Mo B B Mo Mo Mo Mo B H Hf H H Hf H H Hf H H Hf H H Hf H H Hf H H Hf H H Hf H H Hf H H Hf H H Hf H H Hf H H Hf H H Hf H H Hf H H Hf H H Hf H H Hf H H Hf H H Hf H H Hf H H Hf H H Hf H H Hf H H Hf H H Hf H H Hf H H Hf H", "substrate_atoms": 72, "positions_from_the_learned_potential_A": [[0.95, 3.38, 6.53], [3.36, 6.93, 6.71], [-2.22, 11.13, 6.8], [-3.33, 8.63, 6.94], [1.0, 5.62, 7.14], [-0.96, 9.25, 7.03], [-2.51, 7.12, 8.59], [0.91, 3.44, 8.77], [-4.75, 7.69, 8.94], [-2.15, 12.39, 8.99], [-2.3, 9.44, 9.31], [1.05, 5.73, 9.46], [-0.36, 3.79, 10.72], [2.14, 7.22, 10.88], [1.98, 4.22, 11.18], [0.8, 1.82, 11.21], [-0.18, 6.05, 11.57], [-2.37, 9.4, 11.74], [-3.6, 7.69, 12.84], [-0.34, 3.8, 13.01], [-1.32, 8.06, 13.36], [2.08, 5.63, 13.42], [-3.53, 9.88, 13.72], [-0.14, 6.09, 13.84], [-2.45, 11.38, 15.16], [-3.67, 7.66, 15.26], [0.75, 4.66, 15.55], [-1.23, 9.42, 15.62], [3.14, 6.44, 15.87], [-3.45, 9.98, 16.03], [-4.97, 7.91, 17.41], [-2.37, 11.51, 17.53], [-2.65, 8.45, 17.72], [0.79, 6.08, 17.76], [0.79, 2.97, 18.0], [3.11, 6.52, 18.1], [0.08, 10.62, 6.53], [-1.22, 6.93, 6.71], [-1.34, 3.89, 6.8], [1.25, 8.63, 6.94], [-3.58, 5.62, 7.14], [-0.09, 2.0, 7.03], [2.07, 7.12, 8.59], [0.03, 10.68, 8.77], [-0.17, 7.69, 8.94], [-1.28, 5.15, 8.99], [-1.42, 2.2, 9.31], [-3.53, 5.73, 9.46], [-1.24, 11.03, 10.72], [-2.44, 7.22, 10.88], [-2.6, 4.22, 11.18], [-0.08, 9.06, 11.21], [-1.06, 13.3, 11.57], [-1.49, 2.16, 11.74], [0.97, 7.69, 12.84], [-1.22, 11.04, 13.01], [-0.44, 0.81, 13.38], [-2.5, 5.63, 13.4], [1.05, 9.88, 13.71], [-1.04, 13.32, 13.87], [-1.57, 4.12, 15.16], [0.91, 7.68, 15.24], [-0.13, 11.89, 15.54], [-0.35, 2.19, 15.64], [-1.42, 6.41, 15.77], [1.14, 9.99, 16.02], [-0.39, 7.92, 17.32], [-1.56, 4.3, 17.55], [2.01, 8.6, 17.76], [-3.77, 5.98, 17.72], [-0.2, 10.14, 17.94], [-1.44, 6.56, 17.91], [-2.12, 12.17, 29.31], [-2.58, 10.37, 28.48], [-1.7, 13.69, 27.8], [-2.62, 10.14, 26.46], [-1.74, 13.47, 25.73], [-2.18, 11.63, 25.05], [-1.74, 13.29, 23.7], [-2.2, 11.44, 23.06], [-2.62, 9.61, 22.34], [-2.1, 11.37, 21.07], [1.93, 5.36, 20.22], [-1.65, 13.02, 20.42], [-1.1, 9.07, 29.31], [-1.55, 7.27, 28.48], [-0.67, 10.58, 27.8], [-1.59, 7.04, 26.46], [-0.71, 10.36, 25.73], [-1.16, 8.52, 25.05], [-0.72, 10.18, 23.71], [-1.15, 8.34, 23.02], [-1.59, 6.53, 22.31], [-1.21, 8.22, 20.99], [-2.58, 9.66, 20.28], [-0.64, 9.82, 19.73], [-0.07, 5.96, 29.31], [-0.52, 4.17, 28.48], [0.36, 7.48, 27.8], [-0.56, 3.93, 26.46], [0.32, 7.26, 25.73], [-0.13, 5.42, 25.05], [0.33, 7.09, 23.71], [-0.11, 5.26, 23.02], [-0.55, 3.42, 22.39], [-0.1, 5.1, 21.01], [-1.59, 6.37, 20.19], [0.41, 6.52, 19.62], [0.96, 2.86, 29.31], [0.51, 1.06, 28.48], [1.39, 4.38, 27.8], [-4.99, 8.07, 26.46], [1.35, 4.16, 25.73], [0.9, 2.32, 25.05], [1.33, 3.96, 23.71], [0.9, 2.1, 23.02], [-4.98, 7.54, 22.23], [0.92, 2.03, 21.02], [-0.66, 3.27, 20.37], [1.24, 3.54, 19.75], [-3.46, 7.0, 29.31], [-3.92, 5.2, 28.48], [-3.03, 8.51, 27.8], [-0.26, 12.21, 26.46], [-3.07, 8.3, 25.73], [-3.52, 6.46, 25.05], [-3.07, 8.11, 23.7], [-3.51, 6.29, 23.01], [-0.27, 11.72, 22.35], [-3.45, 6.28, 20.98], [-4.92, 7.59, 19.96], [-2.93, 7.86, 19.58], [-2.43, 3.89, 29.31], [0.81, 9.34, 28.48], [-2.0, 5.41, 27.8], [0.77, 9.11, 26.46], [-2.04, 5.19, 25.73], [-2.49, 3.35, 25.05], [-2.04, 5.02, 23.71], [1.2, 10.42, 23.04], [0.77, 8.59, 22.34], [1.12, 10.27, 21.03], [-0.21, 11.7, 20.26], [-1.96, 4.51, 19.52], [2.3, 8.03, 29.31], [1.84, 6.24, 28.48], [-0.97, 2.31, 27.8], [1.8, 6.0, 26.46], [-1.01, 2.09, 25.73], [2.24, 7.49, 25.05], [-1.02, 1.91, 23.71], [2.25, 7.32, 23.0], [1.83, 5.49, 22.32], [2.27, 7.2, 20.96], [0.69, 8.4, 20.31], [2.53, 8.74, 19.6]], "relaxed_positions_A": [[0.95, 3.38, 6.53], [3.36, 6.93, 6.71], [-2.22, 11.13, 6.8], [-3.33, 8.63, 6.94], [1.0, 5.62, 7.14], [-0.96, 9.25, 7.03], [-2.51, 7.12, 8.59], [0.91, 3.44, 8.77], [-4.75, 7.69, 8.94], [-2.15, 12.39, 8.99], [-2.3, 9.44, 9.31], [1.05, 5.73, 9.46], [-0.36, 3.79, 10.72], [2.14, 7.22, 10.88], [1.98, 4.22, 11.18], [0.8, 1.82, 11.21], [-0.18, 6.05, 11.57], [-2.37, 9.4, 11.74], [-3.6, 7.69, 12.84], [-0.34, 3.8, 13.01], [-1.31, 8.05, 13.35], [2.07, 5.64, 13.43], [-3.51, 9.87, 13.75], [-0.15, 6.08, 13.86], [-2.45, 11.41, 15.16], [-3.68, 7.66, 15.25], [0.75, 4.64, 15.55], [-1.24, 9.43, 15.63], [3.16, 6.45, 15.89], [-3.45, 9.97, 16.06], [-4.96, 7.89, 17.42], [-2.39, 11.47, 17.54], [-2.64, 8.42, 17.75], [0.79, 6.05, 17.76], [0.77, 2.95, 18.02], [3.15, 6.47, 18.12], [0.08, 10.62, 6.53], [-1.22, 6.93, 6.71], [-1.34, 3.89, 6.8], [1.25, 8.63, 6.94], [-3.58, 5.62, 7.14], [-0.09, 2.0, 7.03], [2.07, 7.12, 8.59], [0.03, 10.68, 8.77], [-0.17, 7.69, 8.94], [-1.28, 5.15, 8.99], [-1.42, 2.2, 9.31], [-3.53, 5.73, 9.46], [-1.24, 11.03, 10.72], [-2.44, 7.22, 10.88], [-2.6, 4.22, 11.18], [-0.08, 9.06, 11.21], [-1.06, 13.3, 11.57], [-1.49, 2.16, 11.74], [0.97, 7.69, 12.84], [-1.22, 11.04, 13.01], [-0.42, 0.8, 13.37], [-2.52, 5.64, 13.42], [1.06, 9.86, 13.75], [-1.06, 13.29, 13.89], [-1.57, 4.14, 15.17], [0.9, 7.68, 15.25], [-0.13, 11.88, 15.55], [-0.37, 2.2, 15.66], [-1.4, 6.42, 15.81], [1.14, 9.98, 16.07], [-0.38, 7.92, 17.34], [-1.59, 4.28, 17.61], [2.02, 8.5, 17.78], [-3.73, 5.98, 17.74], [-0.23, 10.15, 17.97], [-1.42, 6.53, 17.94], [-2.05, 12.27, 29.34], [-2.51, 10.48, 28.51], [-1.62, 13.79, 27.83], [-2.55, 10.24, 26.49], [-1.66, 13.57, 25.76], [-2.11, 11.73, 25.08], [-1.71, 13.33, 23.71], [-2.17, 11.45, 23.1], [-2.6, 9.64, 22.36], [-2.12, 11.39, 21.09], [1.91, 5.38, 20.25], [-1.68, 13.06, 20.44], [-1.02, 9.17, 29.34], [-1.48, 7.37, 28.51], [-0.59, 10.68, 27.83], [-1.52, 7.14, 26.49], [-0.63, 10.47, 25.76], [-1.08, 8.63, 25.08], [-0.67, 10.22, 23.74], [-1.14, 8.37, 23.06], [-1.57, 6.57, 22.34], [-1.23, 8.25, 21.02], [-2.6, 9.68, 20.3], [-0.62, 9.81, 19.76], [0.01, 6.06, 29.34], [-0.45, 4.27, 28.51], [0.44, 7.58, 27.83], [-0.49, 4.03, 26.49], [0.4, 7.36, 25.76], [-0.05, 5.52, 25.08], [0.37, 7.15, 23.75], [-0.09, 5.32, 23.04], [-0.53, 3.47, 22.41], [-0.1, 5.11, 21.02], [-1.64, 6.38, 20.23], [0.39, 6.54, 19.63], [1.04, 2.96, 29.34], [0.58, 1.16, 28.51], [1.47, 4.48, 27.83], [-4.91, 8.17, 26.49], [1.43, 4.26, 25.76], [0.98, 2.42, 25.08], [1.36, 4.02, 23.74], [0.93, 2.15, 23.06], [-4.94, 7.57, 22.26], [0.93, 2.06, 21.06], [-0.67, 3.26, 20.4], [1.23, 3.56, 19.76], [-3.39, 7.1, 29.34], [-3.84, 5.3, 28.51], [-2.96, 8.62, 27.83], [-0.18, 12.31, 26.49], [-3.0, 8.4, 25.76], [-3.45, 6.56, 25.08], [-3.04, 8.16, 23.74], [-3.5, 6.32, 23.04], [-0.26, 11.75, 22.36], [-3.48, 6.31, 21.02], [-4.94, 7.61, 19.98], [-2.94, 7.87, 19.61], [-2.36, 4.0, 29.34], [0.89, 9.44, 28.51], [-1.93, 5.51, 27.83], [0.85, 9.21, 26.49], [-1.97, 5.29, 25.76], [-2.42, 3.45, 25.08], [-2.01, 5.07, 23.74], [1.23, 10.47, 23.06], [0.79, 8.63, 22.38], [1.1, 10.3, 21.05], [-0.27, 11.72, 20.28], [-1.96, 4.51, 19.54], [2.37, 8.13, 29.34], [1.92, 6.34, 28.51], [-0.9, 2.41, 27.83], [1.88, 6.1, 26.49], [-0.94, 2.19, 25.76], [2.31, 7.59, 25.08], [-0.99, 1.97, 23.75], [2.29, 7.37, 23.02], [1.88, 5.53, 22.35], [2.27, 7.23, 21.0], [0.69, 8.4, 20.37], [2.51, 8.75, 19.62]], "largest_force_eV_per_A": 0.05}, "run_times": ["structure search with the learned potential PET-MAD and D3 (156 atoms): 247 s on 16 vCPUs (AMD EPYC).", "r²SCAN+rVV10 relaxation of a slab in our DFT code, 3 runs (72 to 156 atoms): 56 to 202 s each on 16 vCPUs (AMD EPYC).", "r²SCAN+rVV10 single point of a slab in our DFT code, 3 runs (72 to 156 atoms): 49 to 328 s each on 16 vCPUs (AMD EPYC)."]}